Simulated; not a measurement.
{"formula": "Rh3Si4", "space_group": "Pnma", "property": "relaxed structure and formation energy", "method": {"name": "r²SCAN", "program": "dft", "known_error": "On alloys and other crystals with few anions or none in our tests, it missed measured formation enthalpies by 0.05 eV per atom and volumes by 1.5% on average. Its competing phases and elements may have used one too. Put on one zero, their energies agreed within 0.13 meV per atom in nine of ten, but about one magnetic run in fifty ended in another state."}, "notes": ["A learned potential took the relaxation's first steps, and DFT finished it. No distortion of lower symmetry was looked for, except any that an order of spins or orbitals brings, so the crystal may be unstable against one.", "The hull is built from a list of measured and predicted phases of these elements, in the same method. Most of those were relaxed by a learned potential and then loosely by DFT, which in a few left the potential's cell as it was.", "In our tests the cohesive energies of 22 transition metals missed by 0.4 eV per atom on average, and a compound carries its elements' errors in proportion.", "The states at the Fermi level are averaged over about 0.1 eV.", "A label such as Rh1 counts that element's sites, in the structure's order.", "The formation energy is relative to fcc Rh and diamond Si.", "Our list of phases has no other structure of this formula, so none was compared."], "structure": {"cell": {"a": 18.81, "b": 3.622, "c": 5.828}, "sites": [["Rh", "4c", 0.0322, 0.25, 0.1884], ["Rh", "4c", 0.1763, 0.25, 0.0051], ["Rh", "4c", 0.3256, 0.25, 0.1147], ["Si", "4c", 0.1431, 0.25, 0.3881], ["Si", "4c", 0.2683, 0.25, 0.7231], ["Si", "4c", 0.4098, 0.25, 0.4296], ["Si", "4c", 0.4507, 0.25, 0.9806]], "relaxed_in": "r²SCAN", "before_relaxation": {"source": "a calculated one from the Materials Project", "space_group": "Pnma", "cell": {"a": 18.832, "b": 3.622, "c": 5.828}, "sites": [["Rh", "4c", 0.032, 0.25, 0.1894], ["Rh", "4c", 0.1763, 0.25, 0.0035], ["Rh", "4c", 0.3257, 0.25, 0.1134], ["Si", "4c", 0.1432, 0.25, 0.3868], ["Si", "4c", 0.2683, 0.25, 0.7214], ["Si", "4c", 0.4097, 0.25, 0.4286], ["Si", "4c", 0.4506, 0.25, 0.9802]]}}, "values": {"formation_energy_eV_per_atom": -0.739, "energy_above_hull_meV_per_atom": 0, "cohesive_energy_eV_per_atom": 5.74, "band_gap_eV": 0.0, "states_at_fermi_level_per_eV_per_atom": 0.12, "unenhanced_sommerfeld_coefficient_mJ_per_K2_per_mol_of_atoms": 0.29, "density_g_per_cm3": 7.04, "volume_Å3_per_atom": 14.18, "magnetic_order": "none", "dimensions_of_bonding": 3, "is_polar": false, "nearest_neighbours_Å": {"Rh–Si": 2.32}, "neighbours": {"Rh1": "7 Si at 2.39 to 2.60 Å and 3 Rh (1 at 2.91 and 2 at 3.09 Å)", "Rh2": "6 Si at 2.32 to 2.47 Å and 4 Rh (1 at 2.88 and 3 at 2.91 Å)", "Rh3": "7 Si at 2.32 to 2.61 Å and 3 Rh (1 at 2.88 and 2 at 2.91 Å)", "Si1": "4 Rh (3 at 2.32 and 1 at 2.39 Å) and 4 Si (2 at 2.58 and 2 at 2.64 Å)", "Si2": "6 Rh at 2.39 to 2.61 Å and 2 Si at 2.64 Å", "Si3": "6 Rh at 2.40 to 2.60 Å and 1 Si at 2.73 Å", "Si4": "4 Rh (1 at 2.46, 1 at 2.48 and 2 at 2.51 Å) and 5 Si (2 at 2.58, 2 at 2.60 and 1 at 2.73 Å)"}, "lowest_mixture_of_other_formulas": [{"formula": "Rh4Si5", "space_group": "P2_1/m", "share_of_atoms": 0.964, "formation_energy_eV_per_atom": -0.764, "structure_is_from": "the Materials Project"}, {"formula": "Si", "share_of_atoms": 0.036}], "energy_above_that_mixture_meV_per_atom": -3}, "measured": ["Measured: density 7.075 g/cm³ (orthorhombic, X-ray density)."], "notes_on_the_results": {"notes": ["The relaxed crystal is itself among the listed phases, one from the Materials Project, and the Materials Project or the COD lists a sample in its space group.", "No lower state came from starting with parallel spins."]}, "run_times": {"relaxation_and_ground_state": ["The learned potential PET-MAD, first guess at the structure, which DFT may not use (28 atoms): 11 s on 4 vCPUs (AMD EPYC).", "r²SCAN single point, 2 runs (28 atoms): 19 s (80 k-points, light settings) and 29 s (24 k-points, spin-polarised) on 4 vCPUs (AMD EPYC).", "r²SCAN single point, 3 runs (28 atoms): from 14 s (80 k-points, spin-polarised, light settings) to 22 s (252 k-points) on 16 vCPUs (AMD EPYC), summing to 51 s.", "r²SCAN relaxation (28 atoms, 120 k-points, 5 steps): 22 s on 16 vCPUs (AMD EPYC).", "r²SCAN single point with band energies (28 atoms, 140 k-points, bands at 140 k-points): 29 s on 16 vCPUs (AMD EPYC).", "Together these used 31 vCPU-minutes."]}}